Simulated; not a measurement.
{"formula": "(H3O)CdCl3", "space_group": "Pnma", "property": "refractive index and optical absorption", "method": {"name": "r²SCAN+rVV10 by independent particles, moved to HSE06's gap, without excitons, local fields, phonons or spin–orbit coupling", "program": "dft", "known_error": "In our tests on 54 crystals with direct gaps over 1.2 eV, it missed the refractive index measured below the gap by 3% on average, while Abbe numbers were about a quarter too high, and absorption near the edge was often only half the measured."}, "notes": ["Local fields would lower the index and the absorption most for light polarised perpendicular to its chains.", "The remaining notes are on the crystal's structure and ground state.", "The gap in r²SCAN+rVV10 is typically 20 to 30% too narrow, by our tests."], "caution": "The crystal's structure or ground state is in some doubt; see the notes after the results.", "structure": {"cell": {"a": 8.803, "b": 4.044, "c": 14.829}, "sites": [["Cd", "4c", 0.2025, 0.25, 0.026], ["O", "4c", 0.4505, 0.25, 0.799], ["H", "4c", 0.4374, 0.25, 0.7321], ["H", "8d", 0.0197, 0.0546, 0.6883], ["Cl", "4c", -0.0153, 0.25, 0.9031], ["Cl", "4c", 0.1566, 0.25, 0.4635], ["Cl", "4c", 0.3108, 0.25, 0.1891]], "relaxed_in": "r²SCAN+rVV10", "starting_structure": "a calculated one from the Materials Project"}, "values": {"refractive_index_at_long_wavelengths": 1.74, "electronic_permittivity": 3.01, "refractive_index_at_589_nm": 1.76, "refractive_index_at_589_nm_by_polarisation": {"along a": 1.76, "along b": 1.78, "along c": 1.75}, "birefringence_at_long_wavelengths": 0.033, "birefringence_at_589_nm": 0.036, "abbe_number": 41, "onset_of_direct_absorption_at_1_per_μm_eV": 5.13, "onset_above_band_gap_eV": 0.15, "onset_of_direct_absorption_at_10_per_μm_eV": 5.96, "direct_absorption_at_589_nm_per_μm": 0, "efficiency_of_an_ideal_solar_cell_0.5_μm_thick_by_direct_absorption_percent": 0.0}, "ground_state": {"method": "r²SCAN+rVV10", "program": "dft", "energy_above_hull_meV_per_atom": 26, "magnetic_order": "none"}, "notes_on_the_results": {"notes": ["Every transition is moved up by 0.85 eV, which makes the least direct gap 5.09 eV, as in HSE06. The band gap in HSE06 is 4.98 eV, and without phonons nothing is absorbed between the two.", "The transition across r²SCAN+rVV10's least direct gap, at Γ, is allowed: its Kane energy 2|p|²/m is 1.59 eV, as a mean over polarisations (4.6 along a, 0.00 along b and 0.12 along c). That is summed over the 2 transitions within about 0.03 eV of the lowest.", "Some polarisation reaches 1 per μm at 5.09 eV, and at 5.41 eV all of them do, a spread of 0.32 eV. By axis, it is first reached at 5.09 eV along a, 5.41 eV along b and 5.39 eV along c.", "Up to 12 eV, the mean ε₂, smoothed, has peaks of 4.4 at 8.7 eV and 3.9 at 9.8 eV.", "The onsets share the error of HSE06's gap. In our tests on crystals other than halides to which it gave 4 to 6 eV, HSE06 missed 14 measured band gaps by 0.4 eV on average, nearly always too narrow, and 28 edges of absorption by as much, either way.", "The remaining notes are on the crystal's structure and ground state.", "The crystal's relaxation moved far from the starting structure."]}, "run_times": {"this_property": ["HSE06 single point with band energies (32 atoms, 18 k-points, bands at 7 k-points): 46 s on 16 vCPUs (AMD EPYC).", "r²SCAN+rVV10 single point with independent-particle optics, 2 runs (32 atoms, 36 k-points): 21 s (1 k-point for the optics, 59 empty bands) and 5.2 min (107 empty bands) on 16 vCPUs (AMD EPYC).", "Together these used 1.7 vCPU-hours."]}}